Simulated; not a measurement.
{"formula": "NdNiSb2", "space_group": "P4/nmm", "property": "optical response and colour of a metal", "method": {"name": "r²SCAN", "program": "our DFT code", "known_error": "In our tests on 21 metals, its reflectance near 633 nm missed the measured one by 4 percentage points in the median, but by 19 to 28 in copper, TiN and AuAl₂, and in an earlier test by 38 in VN."}, "notes": ["The spectrum is that of independent particles, without local fields or spin–orbit coupling. The free electrons' damping isn't calculated, but taken as 0.1 eV. The transitions between bands are smeared by 0.1 eV, and their lifetimes, which would smooth peaks and dips, are left out.", "A reflectance is a flat surface's at normal incidence, and the colour is that of its mirror reflection in daylight. They and ε are means over polarisations. The film is free-standing and has that mean ε, and the sunlight is AM1.5G. The sphere is far smaller than the wavelength, and a value for a range is a mean over photon energy. The dip is the lowest clear local minimum from 390 to 750 nm, and its place is only rough.", "The 4f electrons of Nd are held in the core, so every transition from or to them is missing.", "The lowest plasmon is taken as the first energy at which ε₁ rises through zero with an ε₂ under 2, or under 5 if that zero is sharp. The strongest peak of energy loss can lie far higher. Over 8 eV ε₁ often grazes zero, so the plasmon can be many eV wide, and another zero could have counted. Its energy hasn't been tested against measurement.", "The remaining notes are on the crystal's structure and ground state.", "Nd is calculated as trivalent, with its 4f electrons held in the core, so their moment and levels are left out. Its PAW file is pslibrary's, regenerated with an added f projector that was set by agreement with VASP.", "The ground state's values with spin–orbit coupling are our DFT code's without it, plus the changes that VASP finds in r²SCAN, since our DFT code can't add it with our PAW files that hold 4f electrons in the core."], "values": {"unscreened_plasma_energy_of_free_electrons_eV": 3.86, "least_unscreened_plasma_energy_over_polarisations_eV": 2.21, "polarisation_of_plasmon_and_onset": "across c", "lowest_plasmon_eV": 15.62, "interband_onset_eV": null, "reflectance_percent": {"450 nm": 50, "550 nm": 42, "633 nm": 48, "650 nm": 49}, "permittivity_at_633_nm": {"ε1": -0.58, "ε2": 10}, "dip_in_reflectance": {"wavelength_nm": 560, "reflectance_percent": 41}, "interband_ε2": {"0.5 eV": 95, "0.75 eV": 50, "1 eV": 31, "1.25 eV": 23, "1.5 eV": 14, "2 eV": 10, "3 eV": 10, "5 eV": 9.1}, "plasmonic_quality_−ε1/ε2_at_633_nm": 0.06, "colour_CIELAB": {"L*": 73, "a*": 2, "b*": -6, "C*": 6}, "sunlight_absorbed_by_an_opaque_piece_percent": 42, "daylight_through_a_10_nm_film_percent": 35, "width_of_hyperbolic_range_eV": 0.0, "absorption_of_a_small_sphere_in_water_um2_per_um3": {"400 to 700 nm": 18, "700 to 1350 nm": 6.1}, "mean_interband_ε2_from_800_to_2500_nm": 38}, "structure": {"origin_choice": 2, "cell": {"a": 4.384, "c": 9.819}, "sites": [["Nd", "2c", 0.25, 0.25, 0.2423], ["Ni", "2a", 0.75, 0.25, 0], ["Sb", "2b", 0.75, 0.25, 0.5], ["Sb", "2c", 0.25, 0.25, 0.8712]], "relaxed_in": "r²SCAN", "starting_structure": "a calculated one from the Materials Project"}, "ground_state": {"method": "r²SCAN", "program": "our DFT code", "energy_above_hull_meV_per_atom": 44, "magnetic_order_without_4f_moments": "none"}, "notes_on_the_results": {"notes": ["The free electrons' plasma energy is 3.86 eV (4.5 across c and 2.2 along c). The plasmon is given for light polarised across c, where the crystal conducts best. That polarisation's ε₁ first rises through zero at 2.15 eV, but with an ε₂ of 11 that is too damped to count as a plasmon. The lowest zero that is sharp, or has little loss, is the plasmon at 15.62 eV.", "Up to 8 eV, the mean ε₂ of the transitions between bands has a local peak of 16 at 2.5 eV. For light polarised across c, the ε₂ of the transitions between bands is already over 1 at 0.3 eV, the lowest energy that is looked at, so no onset is given. A clear window, in which it stays under 1 just above the plasmon, is looked for only where the plasmon lies under 5 eV.", "At 633 nm, by axis, ε is −4.3 + 11i across c and 6.9 + 9.7i along c. Depending on the polarisation, it reflects 53% across c and 36% along c, a contrast of 18 points by the unrounded values.", "Between 0.5 and 5 eV, a small sphere of it in water absorbs with its most prominent peak at 2.04 eV, where its cross-section for each volume is 17 μm² per μm³ and ε is −2.6 + 10i for the polarisation that absorbs most. By 5 eV that cross-section has risen further, to 47. The sphere's plasmon needs ε₁ near −3.5 and a small ε₂.", "From 2.42 eV to 4.44 eV, ε₁ is negative for one polarisation and positive for another, and that is the widest of several such stretches. But to count as hyperbolic it has to be larger in size than ε₂ in both, and no such range is 0.05 eV wide. Within that stretch it comes nearest at 2.84 eV, where ε is −4.7 + 11i across c and 5.6 + 11i along c."]}, "run_times": {"this_property": ["Our DFT code, r²SCAN single point with independent-particle optics (8 atoms, 294 k-points, 74 empty bands): 24 min on 4 vCPUs (AMD EPYC)."]}}